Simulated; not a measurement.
{"formula": "Ba2ZnZrS5", "space_group": "Cmc2_1", "property": "electric field gradients and quadrupole couplings", "method": {"name": "r²SCAN+rVV10", "program": "dft", "known_error": "In our tests on 74 crystals, 83 quadrupole couplings of various elements lay typically 10% from the measured ones, and within 25% four times in five, though small ones can be far off."}, "notes": ["The gradients are for atoms at rest. Vzz is the tensor's principal value of largest size. A coupling is the size of eQVzz/h, for the isotope's tabulated quadrupole moment Q (Stone, IAEA, INDC(NDS)-0833, 2021). A site's number counts its element's sites in the structure's order.", "The remaining notes are on the crystal's structure and ground state.", "The gap in r²SCAN+rVV10 is typically 20 to 30% too narrow, by our tests."], "caution": "Some of these results are doubtful; see the notes after them.", "values": {"sites": {"Ba1": {"Vzz_1e21_V_per_m2": -11.3, "asymmetry": 0.42, "isotope": "137Ba", "quadrupole_coupling_size_MHz": 64.3, "highest_NQR_line_MHz": 33.1}, "Ba2": {"Vzz_1e21_V_per_m2": -3.75, "asymmetry": 0.85, "isotope": "137Ba", "quadrupole_coupling_size_MHz": 21.4, "highest_NQR_line_MHz": 11.9}, "Zn": {"Vzz_1e21_V_per_m2": 8.24, "asymmetry": 0.34, "Vzz_axis": "at 85° to its shortest bond (to S)", "isotope": "67Zn", "quadrupole_coupling_size_MHz": 24.3, "highest_NQR_line_MHz": 7.14}, "Zr": {"Vzz_1e21_V_per_m2": -6.69, "asymmetry": 0.53, "isotope": "91Zr", "quadrupole_coupling_size_MHz": 28.5, "highest_NQR_line_MHz": 8.14}, "S1": {"Vzz_1e21_V_per_m2": 5.09, "asymmetry": 0.24, "isotope": "33S", "quadrupole_coupling_size_MHz": 8.54, "highest_NQR_line_MHz": 4.31}, "S2": {"Vzz_1e21_V_per_m2": -4.09, "asymmetry": 0.67, "isotope": "33S", "quadrupole_coupling_size_MHz": 6.87, "highest_NQR_line_MHz": 3.68}, "S3": {"Vzz_1e21_V_per_m2": -2.21, "asymmetry": 0.59, "isotope": "33S", "quadrupole_coupling_size_MHz": 3.71, "highest_NQR_line_MHz": 1.96}, "S4": {"Vzz_1e21_V_per_m2": 1.56, "asymmetry": 0.22, "isotope": "33S", "quadrupole_coupling_size_MHz": 2.62, "highest_NQR_line_MHz": 1.32}, "S5": {"Vzz_1e21_V_per_m2": 7.45, "asymmetry": 0.32, "isotope": "33S", "quadrupole_coupling_size_MHz": 12.5, "highest_NQR_line_MHz": 6.36}}}, "structure": {"cell": {"a": 3.963, "b": 17.829, "c": 12.6}, "sites": [["Ba", "4a", 0, 0.1123, 0], ["Ba", "4a", 0, 0.1271, 0.3777], ["Zn", "4a", 0, 0.4436, 0.2421], ["Zr", "4a", 0, 0.2084, 0.6739], ["S", "4a", 0, 0.0606, 0.6435], ["S", "4a", 0, 0.2885, 0.0398], ["S", "4a", 0, 0.307, 0.3119], ["S", "4a", 0, 0.3465, 0.6854], ["S", "4a", 0, 0.4991, 0.4026]], "relaxed_in": "r²SCAN+rVV10", "starting_structure": "a calculated one from the Alexandria database"}, "ground_state": {"method": "r²SCAN+rVV10", "program": "dft", "energy_above_hull_meV_per_atom": 24, "magnetic_order": "none"}, "notes_on_the_results": {"notes": ["Where the asymmetry is near 1, Vzz's sign and axis say little."]}, "run_times": {"this_property": ["r²SCAN+rVV10 single point with electric field gradients (18 atoms, 120 k-points): 18 s on 16 vCPUs (AMD EPYC)."]}}